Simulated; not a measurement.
{"formula": "SrNi5Sn2", "space_group": "Immm", "property": "optical response and colour of a metal", "method": {"name": "r²SCAN", "program": "dft", "known_error": "In our tests on 21 metals, its reflectance near 633 nm missed the measured one by 4 percentage points in the median, but by 19 to 28 in copper, TiN and AuAl₂, and in an earlier test by 38 in VN."}, "notes": ["The spectrum is that of independent particles, without local fields or spin–orbit coupling. The free electrons' damping isn't calculated, but taken as 0.1 eV. The transitions between bands are smeared by 0.1 eV, and their lifetimes, which would smooth peaks and dips, are left out.", "A reflectance is a flat surface's at normal incidence, and the colour is that of its mirror reflection in daylight. They and ε are means over polarisations. The film is free-standing and has that mean ε, and the sunlight is AM1.5G. The sphere is far smaller than the wavelength, and a value for a range is a mean over photon energy.", "The lowest plasmon is taken as the first energy at which ε₁ rises through zero with an ε₂ under 2, or under 5 if that zero is sharp. The strongest peak of energy loss can lie far higher. Over 8 eV ε₁ often grazes zero, so the plasmon can be many eV wide, and another zero could have counted. Its energy hasn't been tested against measurement."], "structure": {"cell": {"a": 3.928, "b": 6.614, "c": 10.306}, "sites": [["Sr", "2a", 0, 0, 0], ["Ni", "2d", 0.5, 0, 0.5], ["Ni", "8l", 0, 0.1787, 0.3814], ["Sn", "4j", 0.5, 0, 0.2577]], "relaxed_in": "r²SCAN", "starting_structure": "a calculated one from the Alexandria database"}, "values": {"unscreened_plasma_energy_of_free_electrons_eV": 3.45, "least_unscreened_plasma_energy_over_polarisations_eV": 3.21, "polarisation_of_plasmon_and_onset": "along b", "lowest_plasmon_eV": 13.53, "interband_onset_eV": null, "reflectance_percent": {"450 nm": 47, "550 nm": 53, "633 nm": 59, "650 nm": 61}, "permittivity_at_633_nm": {"ε1": -6.6, "ε2": 13}, "interband_ε2": {"0.5 eV": 80, "0.75 eV": 49, "1 eV": 37, "1.25 eV": 28, "1.5 eV": 20, "2 eV": 12, "3 eV": 9.2, "5 eV": 6.3}, "plasmonic_quality_−ε1/ε2_at_633_nm": 0.52, "colour_CIELAB": {"L*": 78, "a*": 3, "b*": 7, "C*": 7}, "sunlight_absorbed_by_an_opaque_piece_percent": 38, "daylight_through_a_10_nm_film_percent": 36, "width_of_hyperbolic_range_eV": 0.0, "absorption_of_a_small_sphere_in_water_um2_per_um3": {"400 to 700 nm": 24, "700 to 1350 nm": 5.3}, "mean_interband_ε2_from_800_to_2500_nm": 39}, "ground_state": {"method": "r²SCAN", "program": "dft", "energy_above_hull_meV_per_atom": 193, "magnetic_order": "none"}, "notes_on_the_results": {"notes": ["The free electrons' plasma energy is 3.45 eV (3.2 along a, 3.9 along b and 3.2 along c). The plasmon is given for light polarised along b, where the crystal conducts best. That polarisation's ε₁ first rises through zero at 2.98 eV, but with an ε₂ of 9.1 that is too damped to count as a plasmon. The lowest zero that is sharp, or has little loss, is the plasmon at 13.53 eV.", "For light polarised along b, the ε₂ of the transitions between bands is already over 1 at 0.3 eV, the lowest energy that is looked at, so no onset is given. A clear window, in which it stays under 1 just above the plasmon, is looked for only where the plasmon lies under 5 eV.", "At 633 nm, depending on the polarisation, it reflects 58% along a, 60% along b and 60% along c, a contrast of 3 points by the unrounded values.", "The absorption of a small sphere of it in water has no strong, clear peak between 0.5 and 5 eV, but rises to 74 μm² per μm³ by 5 eV. The sphere's plasmon needs ε₁ near −3.5 and a small ε₂.", "From 3.83 eV to 4.61 eV, ε₁ is negative for one polarisation and positive for another, and that is the widest of several such stretches. But to count as hyperbolic it has to be larger in size than ε₂ in both, and no such range is 0.05 eV wide. Within that stretch it comes nearest at 4.24 eV, where ε is 1.2 + 6.5i along a, −1.2 + 7.4i along b and 0.78 + 6.9i along c."]}, "run_times": {"this_property": ["r²SCAN single point with independent-particle optics (8 atoms, 540 k-points, 270-point k-mesh for the optics, 136 bands, k·p interpolation between the k-points): 55 s on 4 vCPUs (AMD EPYC)."]}}